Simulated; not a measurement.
{"formula": "Bi2Se3", "space_group": "R-3m", "property": "sound speeds, the Debye temperature, and rough estimates of the thermal conductivity", "method": {"name": "Christoffel's equation for sound, starting from the crystal as relaxed in SCAN", "program": "VASP 6.6.1", "run_in": "SCAN", "by_quantity": ["Debye temperature, longitudinal speed of sound, transverse speed of sound: SCAN, from the elastic constants"], "in_general": "The elastic constants, from strained cells in the ground state's own method, give the speeds and the Debye temperature. Cahill's model gives the conductivity of a glass, and Slack's formula a rough one for the crystal, with no scattering calculated and the anharmonicity guessed from Poisson's ratio. In our test on 51 measured crystals, with r²SCAN's elastic constants, Slack's was typically off by a factor of 2.6, either way. The ground state's own program gives the stresses. Our own scripts fit the elastic constants to them, and apply the published formulas.", "caveats": ["SCAN has no long-range dispersion forces, so any speed that rests on contacts between neutral layers, chains or molecules is unsure."]}, "notes": ["SCAN has no long-range dispersion forces, so any speed that rests on contacts between neutral layers, chains or molecules is unsure."], "values": {"longitudinal_sound_speed_of_a_polycrystal_in_km/s": 2.65, "shear_sound_speed_of_a_polycrystal_in_km/s": 1.59, "Debye_mean_of_the_sound_speeds_in_km/s": 1.67, "highest_sound_speed_in_any_direction_in_km/s": 3.42, "lowest_sound_speed_in_any_direction_in_km/s": 1.25, "acoustic_impedance_of_a_polycrystal_in_MRayl": 19.4, "Debye_temperature_from_the_elastic_constants_in_K": 161, "least_lattice_thermal_conductivity_at_300_K_by_Cahill's_model_in_W/(m_K)": 0.33, "lattice_thermal_conductivity_at_300_K_by_Slack's_formula_in_W/(m_K)": 3.4}, "structure": {"cell": {"a": 4.158, "c": 29.739}, "sites": [["Bi", "6c", 0, 0, 0.3985], ["Se", "3a", 0, 0, 0], ["Se", "6c", 0, 0, 0.2159]], "relaxed_in": "SCAN", "starting_structure": "a measured one from the Crystallography Open Database"}, "notes_on_the_results": {"notes": ["Sound, from the elastic constants by VASP's SCAN: in a polycrystal 2.65 km/s lengthwise and 1.59 in shear, from a bulk modulus of 26.8 GPa, a shear modulus of 18.6 GPa and a density of 7.33 g/cm³. Its acoustic impedance is 19.4 MRayl.", "The three waves' speeds in km/s are 3.35, 2.14 and 1.29 along a; 1.77, 1.49 and 1.49 along c. Over all directions they range from 1.25 to 3.42.", "Debye temperature: 161 K, from a mean speed of 1.67 km/s, which is over the single crystal's directions and weights the slowest waves most.", "Cahill's model gives 0.33 W/(m K) at 300 K for the conductivity that its lattice would have as a glass, which is roughly the least that it could have.", "Slack's formula gives 3.4 W/(m K) at 300 K, for 5 atoms in the primitive cell and a Grüneisen parameter of 1.36, which is only guessed from Poisson's ratio, 0.22. No scattering of phonons was calculated."]}, "run_times": {"this_calculation": ["The learned potential PET-OMat, finite-difference Hessian to precondition DFT's relaxation, 5 runs (5 atoms): 10 to 12 s each on 4 vCPUs (AMD EPYC), summing to 58 s.", "VASP, SCAN relaxation in a fixed cell for the elastic constants, 5 runs (5 atoms, 432 k-points): from 87 s (2 steps) to 9.9 min (8 steps) on 16 vCPUs, summing to 28 min.", "VASP, SCAN single point for the elastic constants (5 atoms, 432 k-points): 1.8 min on 4 vCPUs (Intel Xeon).", "Together these used 7.5 vCPU-hours."]}}